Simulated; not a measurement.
{"film": "amorphous In–Ga–Zn oxide (In:Ga:Zn = 5:1:6)", "defect": "an oxygen vacancy", "method": "Plane-wave PAW DFT in VASP 6.6.1, with the potentials In_d, Ga_d_GW, Zn, O and H, at 450 eV, in a periodic amorphous cell of about 72 metal atoms, made self-consistent at the one k-point (¼, ¼, ¼). Each run begins with a rough one in PBEsol, which in a charged cell gives a BRMIX warning, as it starts from neutral atoms. Every run is a single point at a structure that r²SCAN relaxed in our DFT code, in a cell that a learned potential had quenched. A defect's structure is a minimum from a search about one site. It needn't be the lowest there, nor its charge the stable one. The cell has one defect for about 100 O, and a uniform background cancels any charge. Its O are matched to the perfect film's by the least movement, which also names any vacant site, and a distance from the defect is from the nearest of that site and its H. r²SCAN and LAK are meta-GGAs, and HSE06 is a screened hybrid. A quadrupole coupling, as NMR sees it, is C_Q = eQV_zz/h, where V_zz is the largest principal value in size of the electric field gradient at the nucleus, with the atoms at rest and no spin. η is that tensor's asymmetry, from 0 to 1, and near 1 the sign of C_Q means little. Q is 2.85783 for ²H, −25.58 for ¹⁷O, 772 for ¹¹⁵In, 107 for ⁷¹Ga and 122 for ⁶⁷Zn, in mb (Pyykkö, Mol. Phys. 116, 1328, 2018), the last good to 8%. The cores are frozen, so their polarisation is left out. The atoms described are any H, any hydroxyl's O, the nearest metal to any H on metal and, where electrons are trapped, the nearby metal or pair of metals whose spheres gain most s electrons in r²SCAN. Beside an H, those must also match the metals that hold the electrons in our DFT code. If that leaves no O or no metal, the most changed one is added, which is that within 4 Å whose 1s level the defect moves most, up or down. In, Ga and Zn count as bonded to O within 2.65, 2.35 and 2.5 Å, and to H within 2.45, 2.2 and 2.25, and H to O within 1.3.", "film's_making": "The film is modelled by 7 cubic, periodic and stoichiometric cells of 162 atoms, with no surface and no hydrogen of their own. A learned potential cooled each from a melt, at 10 K/ps from 1,900 to 700 K, at no pressure. 1 more of this film's cells was dropped for beginning to crystallise. r²SCAN relaxed the cells to zero pressure, though a cube keeps a shear stress of about 1 GPa, and aged them: it put a vacancy (neutral, and +2) or a proton at each O, or a hydride beside each metal atom, relaxed, undid that and relaxed again, and kept any form that was over 0.04 eV lower with no O–O or metal–metal bond. A wider search can still find lower ones. A sputtered or ALD film isn't made so, and its structure may differ.", "known_errors": "Against PySCF's r²SCAN with all electrons in 11 small molecules, the gradients at In, Ga and Zn were on average 10 to 12% too small with the usual potentials, and 2 to 4% with semicore ones, which free the next s and p shells. With either they were about 4% too small at O, and 3% too large at H. In four cells of amorphous InGaZnO₄, semicore potentials raised In's by 10%, Ga's by 9% and Zn's by 4%. No value here is corrected for that. In five defects' cells with the usual potentials, a cutoff of 600 eV or four k-points moved an element's in r²SCAN by under 1% on average. No larger cell was tried, and no second code has repeated a film.", "lab_check": "Against seven measured couplings of Zn, Ga and O in crystalline oxides and hydroxides, r²SCAN's median miss was 20%, which misses our bar of 15%, LAK's 20% and HSE06's 18%. r²SCAN's were 20 to 26% too small at three Ga, 43% at the one Zn, and up to 17% too large at three O. With semicore potentials, which we tried afterwards, its median miss was 18%. We found none at In or H, or in a film.", "series": "Quadrupole couplings: oxygen vacancies in amorphous In–Ga–Zn oxide (In:Ga:Zn = 5:1:6)", "cell": {"name": "cell 1, site 103", "atoms_with_no_defect": "In30 Ga6 Zn36 O90", "side_Å": 12.66, "film's_density_g/cm³": 6.14}, "charge": "+2", "metals_about_the_vacant_site_in_the_perfect_film": "In2Zn", "atoms_within_4_Å_of_the_defect_or_described_below,_by_their_numbers_in_this_cell,_xyz_in_Å": "the vacant site: 0.00 0.00 0.00; Zn 41: -1.43 -1.44 0.69; O 117: -0.24 1.95 -1.33; In 15: 0.81 1.79 1.35; In 29: 0.93 -1.35 -1.82; O 109: -0.86 -2.20 -1.11; O 144: -0.08 -2.01 1.86; O 119: 2.08 0.19 1.83; O 143: 2.31 -1.62 -0.16; O 79: -2.38 0.26 1.51; Zn 42: -1.27 0.84 -2.64; O 131: 2.31 0.35 -2.04; O 89: 2.44 2.25 -0.08; In 28: 3.33 0.29 -0.05; O 132: -2.90 0.19 -1.88; Zn 66: -3.35 0.89 -0.15; In 12: 1.99 -2.09 1.94; O 125: -0.05 -0.49 -3.51; O 151: -0.25 1.34 3.28; In 9: 1.64 2.39 -2.14; Ga 32: -1.14 3.41 -0.59; O 158: -0.34 3.49 1.07; Zn 50: -3.01 -1.73 -1.64; O 113: -3.29 -2.10 0.36", "about_this_form": ["The film doesn't go back once this defect is undone, so its changes include a lasting rearrangement."], "nuclei": [{"nucleus": "¹⁷O of atom 117", "is": "the most changed O within 4 Å", "neighbours_(and_how_many_O_each_metal_has)": "Ga at 1.87 Å (4 O), Zn at 2.01 Å (4 O), In at 2.09 Å (5 O)", "from_the_defect_Å": 2.37, "in_the_perfect_film": "Ga at 1.83 Å (4 O), Zn at 1.96 Å (4 O), In at 2.04 Å (5 O)", "moved_from_there_Å": 0.59, "in_the_perfect_film_in_r²SCAN": {"C_Q_MHz": 5.39, "η": 0.27}, "C_Q_MHz": {"r²SCAN": 2.46, "LAK": 2.28, "HSE06": 2.65}, "η": {"r²SCAN": 0.68, "LAK": 0.74, "HSE06": 0.59}}, {"nucleus": "⁶⁷Zn of atom 41", "is": "the most changed metal within 4 Å", "neighbours": "O at 1.87, 2.01, 2.03 and 2.12 Å; nearest metal Zn at 2.83 Å", "from_the_defect_Å": 2.14, "in_the_perfect_film": "O at 1.95, 2.01, 2.06, 2.10 and 2.47 Å; nearest metal Zn at 2.82 Å", "moved_from_there_Å": 0.32, "in_the_perfect_film_in_r²SCAN": {"C_Q_MHz": -16.3, "η": 0.9}, "C_Q_MHz": {"r²SCAN": 33.1, "LAK": 33.8, "HSE06": 33.3}, "η": {"r²SCAN": 0.61, "LAK": 0.6, "HSE06": 0.64}}], "other_atoms_within_4_Å": {"columns": "the atom (and its neighbours), its distance from the defect in Å, C_Q in MHz in the perfect film in r²SCAN, the same here in r²SCAN, LAK and HSE06, and η here in r²SCAN", "rows": ["In 15 (5 O, was 6 O) 2.38 -204 -287 -283 -310 0.61", "In 29 (5 O, was 6 O) 2.45 105 131 130 140 0.40", "O 109 (InZn3) 2.61 3.27 4.71 4.48 4.90 0.51", "O 144 (In2Zn, was In2Zn2) 2.74 1.94 4.74 4.36 5.01 0.54", "O 119 (In3Ga, was In2GaZn) 2.78 -2.92 2.37 2.30 2.42 0.87", "O 143 (In4) 2.82 -2.52 1.03 0.97 1.09 0.89", "O 79 (In2Zn2) 2.83 -2.33 -2.75 -2.66 -2.84 0.69", "Zn 42 (4 O) 3.05 -11.0 7.8 7.9 8.1 0.80", "O 131 (In4) 3.10 2.14 -2.18 -2.12 -2.25 0.83", "O 89 (In3Zn) 3.32 2.82 1.87 1.83 1.91 0.85", "In 28 (6 O, was 5 O) 3.35 120 62 61 66 0.33", "O 132 (Zn4) 3.46 1.25 1.41 1.39 1.37 0.73", "Zn 66 (4 O) 3.46 -17.4 18.0 18.4 18.3 0.69", "In 12 (6 O) 3.47 69 -299 -298 -319 0.87", "O 125 (InZn3) 3.54 -2.42 -2.17 -2.13 -2.20 0.92", "O 151 (In3Zn) 3.55 -2.11 -2.03 -1.95 -2.08 0.79", "In 9 (5 O) 3.60 -113 169 168 179 0.65", "Ga 32 (4 O) 3.65 18.3 -17.9 -17.9 -18.9 0.56", "O 158 (In2Ga) 3.66 4.66 4.00 3.67 4.29 0.89", "Zn 50 (5 O) 3.84 13.1 13.9 14.2 14.5 0.72", "O 113 (InGaZn2) 3.92 -2.23 -1.76 -1.66 -1.86 0.92"]}, "run_times": ["r²SCAN ground state, with core levels and field gradients, in VASP, 2 runs (161 to 162 atoms): 756 to 801 s each on 16 vCPUs (AMD EPYC).", "LAK ground state, with core levels and field gradients, in VASP (161 atoms): 857 s on 16 vCPUs (AMD EPYC).", "HSE06 ground state, with core levels and field gradients, in VASP (161 atoms): 2,865 s on 16 vCPUs (Intel Xeon)."]}